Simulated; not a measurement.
{"material": "amorphous SiO₂/largely crystalline HfO₂ with an oxide layer of 75% Nb and 25% Zr", "family": "dipole layers between amorphous silica and largely crystalline hafnia", "design": {"dopant": "Nb", "codopant": "Zr", "share": 25}, "added_cations_1e14_per_cm2": {"Nb": 5.44, "Zr": 1.81}, "method": "Learned potentials made this structure. NEP89 quenched the two films, and PET-MAD relaxed them, and then, with every mass set to 25 u, melted the middle of the stack at 5000 K, held it at 3200 K for 4.5 ps, cooled it to 1400 K in 9 ps and then to 100 K, and relaxed it. r²SCAN at 500 eV (PAW, Γ point, dipole correction) then relaxed it for up to 12 steps, towards 0.12 eV/Å. Atoms tagged 0 stayed where the potentials put them, and those tagged 2 moved as one body. The undoped stacks' and crystalline oxides' values were calculated beforehand in the DFT code, with the same PAW files. A threshold shift is the vacuum step of a blank, which is the same stack with a layer of HfO₂, less this stack's.", "check_against_measurements": "This method missed its check: for six elements, differences between mean shifts were 0.32 V off, where 0.25 was allowed and predicting no change gives 0.44. That supports a large change's direction, and not its size. The other quantities are unchecked. No measured shift was compared for Nb. No measured shift was compared for Zr.", "limits": "There is no silicon channel, gate metal or fixed charge, and the layer was put at the interface by hand. The potentials have no explicit long-range electrostatics. PET-MAD's energies favour large dipoles more than r²SCAN's do, so it probably exaggerates differences between layers. The slab's free faces can set its gap. The melt's height is fixed by an assumed volume for each oxide, which the added thickness mostly repeats.", "note": "This is one small glass. Its step scatters from glass to glass by 0.6 to 1.2 V, depending on the layer, so only the mean of many is a prediction. A state's shares are as the DFT code divides it among the atoms, and another division would give other shares.", "zero_of_the_shifts": "The blank only adds HfO₂ to HfO₂, which should shift nothing, yet its vacuum step lies 0.26 ± 0.05 V from that of the stack with no layer, for an unknown cause. So the zero of these shifts is unsure by about that much, and those from the blank were mostly more negative than the measured ones. This layer's mean shift is negative from the blank and positive from the stack with no layer, so the calculation doesn't show which way it moves a threshold.", "threshold_shift_of_all_cells_V": {"mean": -0.156, "standard_error": 0.06, "cells": 126, "mean_from_the_stack_with_no_layer": 0.112}, "r2SCAN": {"vacuum_step_hafnia_less_silica_eV": -0.901, "slab_gap_eV": 3.555, "highest_filled_state_shares": {"Si": 0.0, "O": 0.96, "Hf": 0.04, "Nb": 0.0, "Zr": 0.0}, "lowest_empty_state_shares": {"Si": 0.01, "O": 0.3, "Hf": 0.01, "Nb": 0.65, "Zr": 0.03}, "threshold_shift_V": -0.877, "largest_force_left_eV_per_angstrom": 0.101, "dopants": {"Nb": {"effective_coordination_number": 4.61, "oxygen_bond_angstrom": 1.912, "share_of_its_oxygens_on_Si": 0.27, "share_of_its_oxygens_on_Hf": 0.46}, "Zr": {"effective_coordination_number": 5.65, "oxygen_bond_angstrom": 2.096, "share_of_its_oxygens_on_Si": 0.15, "share_of_its_oxygens_on_Hf": 0.54}}, "Si_O_Si_bridges": 44, "oxygens_on_one_Si": 8, "O_O_bonds": 0}, "structure_from_the_learned_potentials": {"cell_angstrom": [10.5, 10.5, 29.0], "elements": "Si O O Si O O O O O O O O O O Si O O O O Si O Si O Si O O O Si O O Si O Si Si O O O O O Si O O Si Si Si Si Si O O O O O O Si Si O O O Si Si Si Si O O O O O O Si Si O O O O O Hf O O Hf Hf O O O Hf Hf O Hf O Hf O O Hf O O O O O O O O O O Hf Hf O Hf O Hf Hf Hf O O Hf O O O O O O O O Hf O O O O O O Hf O O Hf O Hf Hf O Hf O Hf Hf Hf O O O O O O O O O O Nb O Nb O Zr O Nb O O O Zr O O O O O Nb O Nb Nb", "tags": "011000001100101101111111010100100110011011101011111001101100001100000110122221121212221222111222221221211121111121112211121121211222111122212122111111111111111111111111111", "positions_angstrom": [[5.218, 5.362, 7.797], [1.561, 7.484, 12.253], [8.232, 3.722, 9.095], [4.324, 3.213, 5.908], [1.137, 1.319, 5.724], [6.629, 0.207, 5.927], [0.399, 10.289, 7.878], [4.559, 6.758, 7.238], [3.341, 7.456, 10.513], [2.817, 2.116, 11.989], [2.836, 3.386, 5.266], [2.194, 7.564, 6.454], [0.963, 8.246, 9.703], [7.838, 1.337, 8.044], [1.536, 3.022, 9.198], [9.198, 6.044, 9.879], [4.456, 1.588, 6.037], [9.215, 9.371, 9.754], [1.566, 7.061, 18.015], [9.772, 0.859, 13.497], [5.159, 5.587, 9.397], [4.731, 9.503, 9.142], [4.811, 3.7, 11.712], [5.929, 2.544, 11.722], [0.028, 6.51, 5.306], [9.039, 10.377, 12.425], [10.154, 7.907, 7.459], [1.631, 6.004, 12.968], [5.563, 3.87, 5.032], [4.366, 4.037, 7.331], [3.22, 3.626, 11.52], [4.326, 9.26, 6.086], [7.028, 4.199, 5.734], [9.44, 4.767, 8.886], [7.02, 10.035, 10.906], [3.38, 8.829, 8.45], [7.637, 2.713, 5.942], [5.643, 8.154, 9.362], [7.108, 2.942, 12.714], [1.472, 2.885, 6.003], [2.034, 9.935, 11.363], [5.408, 1.155, 12.371], [5.698, 10.171, 11.837], [0.607, 7.782, 6.136], [2.024, 8.338, 10.932], [0.201, 0.11, 6.257], [8.584, 10.384, 10.872], [6.386, 2.302, 10.173], [5.651, 7.289, 18.105], [9.068, 2.249, 14.079], [5.841, 9.198, 13.143], [1.792, 2.91, 7.594], [9.182, 0.542, 5.946], [4.873, 6.976, 10.215], [7.807, 2.203, 9.406], [9.522, 5.233, 7.355], [4.539, 10.02, 10.661], [1.269, 1.614, 10.009], [10.381, 8.952, 8.691], [7.81, 1.194, 6.442], [5.103, 0.162, 6.478], [3.623, 8.076, 7.025], [0.276, 4.021, 9.382], [8.835, 1.417, 10.38], [5.194, 0.178, 8.086], [0.514, 9.245, 5.422], [6.644, 5.122, 7.029], [0.252, 3.848, 5.53], [9.777, 5.136, 5.768], [1.696, 1.04, 11.499], [2.778, 3.744, 9.955], [8.309, 4.967, 5.046], [0.113, 1.871, 19.602], [5.532, 8.5, 22.143], [5.533, 5.781, 21.959], [2.035, 7.035, 23.54], [2.034, 5.782, 21.959], [6.151, 5.104, 14.424], [9.043, 5.814, 19.846], [5.53, 1.78, 23.532], [7.328, 9.869, 20.296], [3.78, 0.487, 23.897], [3.737, 9.917, 20.213], [7.281, 9.617, 22.429], [0.282, 4.372, 22.446], [2.029, 3.255, 22.15], [3.888, 8.702, 18.237], [7.278, 2.927, 23.966], [9.029, 1.78, 23.535], [9.032, 3.258, 22.153], [3.775, 1.926, 20.21], [3.832, 3.293, 18.737], [0.291, 7.187, 20.233], [7.281, 8.181, 23.962], [2.025, 0.531, 21.945], [9.036, 5.786, 21.965], [9.028, 0.533, 21.946], [2.034, 8.502, 22.142], [7.4, 5.906, 16.656], [0.279, 2.926, 23.968], [5.53, 0.529, 21.945], [3.754, 4.743, 16.186], [3.782, 4.37, 22.439], [2.042, 0.702, 19.768], [2.015, 9.683, 18.331], [5.543, 6.044, 19.815], [3.783, 8.183, 23.961], [2.003, 6.033, 19.846], [7.195, 3.256, 18.518], [8.965, 0.695, 19.787], [8.374, 7.705, 12.525], [2.224, 2.139, 18.242], [5.532, 7.033, 23.541], [5.604, 9.759, 18.552], [7.325, 7.104, 20.023], [3.726, 7.189, 19.727], [7.278, 0.485, 23.901], [3.785, 5.738, 23.914], [3.62, 7.217, 16.684], [7.537, 3.126, 16.04], [9.194, 7.096, 18.229], [3.783, 9.618, 22.425], [7.228, 4.604, 20.234], [0.325, 9.917, 20.308], [7.283, 5.738, 23.919], [3.825, 4.661, 20.309], [9.033, 8.504, 22.151], [5.513, 4.679, 18.242], [7.33, 8.575, 18.581], [5.532, 3.254, 22.147], [0.29, 5.739, 23.922], [2.028, 1.78, 23.533], [6.986, 0.66, 15.257], [5.516, 0.761, 19.876], [5.436, 6.038, 16.378], [7.289, 1.959, 20.106], [0.284, 9.62, 22.427], [0.277, 0.485, 23.902], [9.035, 7.037, 23.547], [0.289, 8.518, 18.733], [7.281, 4.372, 22.444], [0.359, 4.628, 20.187], [3.78, 2.927, 23.962], [0.287, 8.183, 23.961], [9.01, 4.295, 18.384], [2.266, 4.677, 18.279], [1.894, 6.157, 14.554], [8.22, 1.486, 17.903], [2.633, 4.894, 12.346], [7.714, 5.271, 12.304], [9.128, 9.652, 18.422], [6.009, 9.563, 15.369], [7.224, 8.889, 16.559], [8.764, 1.434, 16.023], [0.446, 5.042, 16.657], [0.489, 3.386, 18.217], [0.145, 5.441, 12.574], [7.62, 3.885, 14.296], [0.633, 1.215, 12.71], [5.459, 6.775, 11.688], [5.444, 2.13, 18.285], [6.545, 6.946, 13.237], [8.966, 5.099, 14.62], [5.709, 7.516, 14.968], [9.818, 7.555, 15.657], [9.786, 0.143, 14.975], [4.465, 9.725, 16.304], [9.281, 6.078, 16.369], [10.282, 2.345, 16.633], [2.282, 5.861, 16.433], [9.137, 6.213, 11.782]]}, "structure_after_r2SCAN": {"cell_angstrom": [10.5, 10.5, 29.0], "elements": "Si O O Si O O O O O O O O O O Si O O O O Si O Si O Si O O O Si O O Si O Si Si O O O O O Si O O Si Si Si Si Si O O O O O O Si Si O O O Si Si Si Si O O O O O O Si Si O O O O O Hf O O Hf Hf O O O Hf Hf O Hf O Hf O O Hf O O O O O O O O O O Hf Hf O Hf O Hf Hf Hf O O Hf O O O O O O O O Hf O O O O O O Hf O O Hf O Hf Hf O Hf O Hf Hf Hf O O O O O O O O O O Nb O Nb O Zr O Nb O O O Zr O O O O O Nb O Nb Nb", "tags": "011000001100101101111111010100100110011011101011111001101100001100000110122221121212221222111222221221211121111121112211121121211222111122212122111111111111111111111111111", "positions_angstrom": [[5.218, 5.362, 7.797], [1.549, 7.449, 12.16], [8.274, 3.734, 9.106], [4.324, 3.213, 5.908], [1.137, 1.319, 5.724], [6.629, 0.207, 5.927], [0.399, 10.289, 7.878], [4.559, 6.758, 7.238], [3.371, 7.43, 10.476], [2.942, 2.104, 11.898], [2.836, 3.386, 5.266], [2.194, 7.564, 6.454], [0.976, 8.251, 9.676], [7.838, 1.337, 8.044], [1.578, 3.028, 9.189], [9.29, 6.074, 9.843], [4.456, 1.588, 6.037], [9.189, 9.344, 9.696], [1.794, 6.919, 17.792], [9.924, 0.773, 13.384], [5.184, 5.577, 9.39], [4.748, 9.495, 9.128], [4.929, 3.694, 11.661], [6.019, 2.52, 11.672], [0.028, 6.51, 5.306], [9.198, 10.302, 12.31], [10.154, 7.907, 7.459], [1.747, 5.962, 12.846], [5.563, 3.87, 5.032], [4.366, 4.037, 7.331], [3.346, 3.614, 11.434], [4.326, 9.26, 6.086], [7.028, 4.199, 5.734], [9.486, 4.769, 8.886], [7.071, 10.063, 10.867], [3.38, 8.829, 8.45], [7.637, 2.713, 5.942], [5.666, 8.15, 9.328], [7.268, 2.896, 12.576], [1.472, 2.885, 6.003], [2.126, 9.914, 11.287], [5.477, 1.153, 12.352], [5.759, 10.174, 11.801], [0.607, 7.782, 6.136], [2.062, 8.324, 10.876], [0.201, 0.11, 6.257], [8.632, 10.384, 10.811], [6.415, 2.259, 10.115], [5.938, 7.206, 17.892], [9.209, 2.148, 13.943], [5.94, 9.175, 13.07], [1.792, 2.91, 7.594], [9.182, 0.542, 5.946], [4.909, 6.973, 10.192], [7.852, 2.21, 9.39], [9.522, 5.233, 7.355], [4.588, 10.009, 10.652], [1.339, 1.606, 9.969], [10.381, 8.952, 8.691], [7.81, 1.194, 6.442], [5.103, 0.162, 6.478], [3.623, 8.076, 7.025], [0.319, 4.02, 9.39], [8.897, 1.42, 10.344], [5.194, 0.178, 8.086], [0.514, 9.245, 5.422], [6.644, 5.122, 7.029], [0.252, 3.848, 5.53], [9.777, 5.136, 5.768], [1.82, 1.022, 11.429], [2.859, 3.733, 9.886], [8.309, 4.967, 5.046], [0.386, 1.752, 19.363], [5.819, 8.381, 21.897], [5.82, 5.662, 21.712], [2.322, 6.916, 23.294], [2.321, 5.663, 21.712], [6.338, 5.005, 14.296], [9.318, 5.716, 19.616], [5.817, 1.661, 23.286], [7.628, 9.751, 20.052], [4.067, 0.368, 23.65], [4.02, 9.796, 19.963], [7.568, 9.499, 22.182], [0.569, 4.254, 22.2], [2.316, 3.136, 21.904], [4.184, 8.617, 18.033], [7.566, 2.808, 23.72], [9.316, 1.661, 23.288], [9.319, 3.139, 21.907], [4.037, 1.8, 19.951], [4.096, 3.173, 18.488], [0.563, 7.079, 20.012], [7.568, 8.063, 23.716], [2.312, 0.412, 21.699], [9.323, 5.667, 21.718], [9.316, 0.414, 21.699], [2.321, 8.383, 21.896], [7.665, 5.839, 16.438], [0.567, 2.808, 23.721], [5.817, 0.41, 21.698], [3.987, 4.612, 15.955], [4.069, 4.251, 22.192], [2.31, 0.59, 19.518], [2.289, 9.562, 18.101], [5.814, 5.947, 19.59], [4.07, 8.064, 23.715], [2.272, 5.918, 19.614], [7.456, 3.167, 18.323], [9.241, 0.58, 19.571], [8.509, 7.665, 12.51], [2.483, 2.025, 17.99], [5.82, 6.915, 23.295], [5.906, 9.666, 18.334], [7.612, 6.995, 19.785], [3.995, 7.06, 19.493], [7.566, 0.366, 23.655], [4.072, 5.619, 23.667], [3.876, 7.074, 16.531], [7.738, 3.043, 15.936], [9.474, 6.998, 18.0], [4.07, 9.499, 22.178], [7.495, 4.502, 20.003], [0.603, 9.805, 20.07], [7.57, 5.62, 23.672], [4.105, 4.533, 20.064], [9.32, 8.386, 21.904], [5.778, 4.589, 18.008], [7.621, 8.472, 18.337], [5.819, 3.135, 21.901], [0.577, 5.62, 23.676], [2.316, 1.661, 23.287], [7.127, 0.642, 15.063], [5.808, 0.668, 19.642], [5.671, 5.91, 16.202], [7.568, 1.863, 19.914], [0.571, 9.501, 22.18], [0.564, 0.366, 23.656], [9.322, 6.918, 23.301], [0.567, 8.411, 18.506], [7.569, 4.253, 22.198], [0.638, 4.509, 19.934], [4.067, 2.809, 23.716], [0.574, 8.064, 23.714], [9.267, 4.206, 18.162], [2.532, 4.56, 18.047], [2.083, 6.137, 14.406], [8.415, 1.341, 17.737], [2.8, 4.914, 12.223], [7.864, 5.236, 12.169], [9.424, 9.556, 18.166], [6.206, 9.516, 15.196], [7.493, 8.855, 16.324], [8.922, 1.294, 15.884], [0.69, 4.902, 16.434], [0.746, 3.274, 17.984], [0.304, 5.307, 12.456], [7.817, 3.781, 14.185], [0.793, 1.169, 12.66], [5.516, 6.774, 11.645], [5.724, 2.038, 18.067], [6.693, 6.857, 13.135], [9.185, 4.974, 14.425], [5.921, 7.447, 14.858], [10.066, 7.435, 15.405], [9.937, 0.024, 14.834], [4.671, 9.625, 16.147], [9.539, 5.983, 16.164], [10.454, 2.217, 16.447], [2.53, 5.741, 16.242], [9.31, 6.197, 11.744]]}, "run_times": ["melt and quench of 2 cells with the learned potential PET-MAD, 64 runs (171 atoms): 4,089 to 6,558 s each on 4 vCPUs (AMD EPYC).", "r²SCAN relaxation, 128 runs (171 atoms): 105 to 1,025 s each on 16 vCPUs (AMD EPYC, Intel Xeon).", "HSE06 single point, 4 runs (171 atoms): 503 to 756 s each on 16 vCPUs (AMD EPYC)."]}